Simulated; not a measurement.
{"formula": "CeCo9Ge4", "space_group": "I4/mcm", "property": "Bader charges", "method": {"name": "r²SCAN, with Bader's analysis of the density", "program": "our DFT code", "known_error": "In our tests on over 100 crystals, our DFT code's and VASP's mean charges of an element differed by 0.01 e in the median, and by about 0.3 e at most, in perchlorates, where our DFT code's match a calculation with all the electrons."}, "notes": ["Sites are numbered by element in the order of the structure's list, and are given only where an element's atoms differ by 0.05 e or more.", "A Bader charge is not an oxidation state: in a salt it's usually smaller, and in an alloy it also counts how the atoms share the space.", "Our own script averages the atoms' charges, and gives any maximum of the density on a bond between two like atoms of a non-metal or metalloid to those atoms.", "Electrons between the atoms, as in an electride, count as an atom's unless the density has a maximum there.", "The remaining notes are on the crystal's structure and ground state.", "r²SCAN leaves the 4f electron of trivalent Ce at the Fermi level, which can make an insulator a metal. A partly filled 4f shell has several states in r²SCAN, and a calculation can end in one that is up to 0.1 eV per atom above the lowest. r²SCAN puts the magnetic metals Cr, Fe and Co too low in energy beside many of their compounds, so one that has been made can seem unstable, most of all where that element is among its competing phases.", "r²SCAN can give a metal moments that are too large, or that the real one lacks, and can choose the wrong order."], "caution": "The crystal's structure or ground state is in some doubt; see the notes after the results.", "values": {"mean_charges_e": {"Ce": 1.59, "Co": -0.07, "Ge": -0.24}, "charges_of_unlike_sites_e": {"Co1": -0.03, "Co2": -0.03, "Co3": -0.12}, "mean_basin_volumes_Å3": {"Ce": 19.5, "Co": 11.8, "Ge": 14.9}}, "structure": {"cell": {"a": 7.881, "c": 11.913}, "sites": [["Ce", "4a", 0, 0, 0.25], ["Co", "4d", 0, 0.5, 0], ["Co", "16k", 0.0623, 0.1978, 0], ["Co", "16l", 0.1188, 0.6188, 0.3243], ["Ge", "16l", 0.1756, 0.6756, 0.129]], "relaxed_in": "r²SCAN", "starting_structure": "a calculated one from the Materials Project"}, "ground_state": {"method": "r²SCAN", "program": "our DFT code", "energy_above_hull_meV_per_atom": 31, "magnetic_order": "ferromagnetic", "kind_of_order_is_decided_in_this_method": false}, "notes_on_the_results": {"notes": ["The remaining notes are on the crystal's structure and ground state.", "The magnetic order is undecided, since the lowest states are too close to rank with confidence."]}, "run_times": {"this_property": ["Our DFT code, r²SCAN single point with Bader charges (28 atoms, 245 k-points, spin-polarised): 84 s on 16 vCPUs (AMD EPYC)."]}}